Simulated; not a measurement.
{"formula": "Sb16Se21S3", "space_group": "P-1", "property": "surface energy and band edges", "of": {"face": "(-1 1 2)", "termination": "Se3S, with Sb8Se6 at 1.21 Å beneath it as cut"}, "method": {"name": "r²SCAN+rVV10 on a slab", "program": "dft", "known_error": "In our r²SCAN tests on ten faces, ionisation energies were 0.8 eV too low on average and up to 1.7 (MgO and ZnO), and seven faces' affinities 0.4 eV off on average and up to 1.2; the surface energy is untested."}, "notes": ["The band edges are the crystal's own, and leave out the face's states in the gap.", "Layers, chains or molecules can stay where the learned potential left them, with forces under the limit, so the outer atoms' moves are unsure.", "The slab is bare and stoichiometric. A learned potential (PET-OMat) chose its cut and starting positions, from which r²SCAN+rVV10 relaxed it, with its middle held. A reconstruction may have been missed.", "The values leave out spin–orbit coupling.", "The remaining notes are on the crystal's structure and ground state.", "Without spin–orbit coupling, a narrow gap in r²SCAN+rVV10 of a compound of Sb, Te, Hg or Tl can be too wide as well as too narrow."], "structure": {"cell": {"a": 14.046, "b": 14.048, "c": 14.379, "alpha": 108.29, "beta": 108.12, "gamma": 111.15}, "sites": [["Sb", "2i", 0.0374, 0.3669, 0.0291], ["Sb", "2i", 0.1047, 0.6399, 0.361], ["Sb", "2i", 0.1174, 0.1548, 0.1432], ["Sb", "2i", 0.1166, 0.2883, 0.5305], ["Sb", "2i", 0.1318, 0.0984, 0.8561], ["Sb", "2i", 0.1358, 0.9582, 0.4696], ["Sb", "2i", 0.155, 0.6147, 0.6472], ["Sb", "2i", 0.2123, 0.8844, 0.9696], ["Sb", "2i", 0.2896, 0.6173, 0.032], ["Sb", "2i", 0.3429, 0.8817, 0.358], ["Sb", "2i", 0.3628, 0.3984, 0.1414], ["Sb", "2i", 0.3682, 0.5397, 0.5307], ["Sb", "2i", 0.3833, 0.2131, 0.4689], ["Sb", "2i", 0.3842, 0.3445, 0.8531], ["Sb", "2i", 0.4035, 0.8698, 0.6456], ["Sb", "2i", 0.4604, 0.133, 0.97], ["Se", "2i", 0.0305, 0.9, 0.054], ["Se", "2i", 0.053, 0.8621, 0.7908], ["Se", "2i", 0.0972, 0.1549, 0.6286], ["Se", "2i", 0.0987, 0.6536, 0.8735], ["Se", "2i", 0.1016, 0.4743, 0.447], ["Se", "2i", 0.1381, 0.4453, 0.7101], ["Se", "2i", 0.148, 0.7811, 0.5556], ["Se", "2i", 0.1538, 0.0962, 0.3726], ["Se", "2i", 0.1534, 0.6006, 0.1298], ["Se", "2i", 0.1952, 0.3899, 0.2097], ["Se", "2i", 0.2206, 0.3514, 0.9453], ["Se", "2i", 0.3025, 0.1098, 0.7896], ["Se", "2i", 0.3459, 0.8998, 0.871], ["Se", "2i", 0.3509, 0.4056, 0.6268], ["Se", "2i", 0.3623, 0.0532, 0.2909], ["Se", "2i", 0.3904, 0.6977, 0.7104], ["Se", "2i", 0.3989, 0.3458, 0.369], ["Se", "2i", 0.4028, 0.0328, 0.5559], ["Se", "2i", 0.4059, 0.8506, 0.1272], ["Se", "2i", 0.4451, 0.638, 0.2116], ["Se", "2i", 0.4721, 0.6016, 0.9486], ["S", "2i", 0.1203, 0.8086, 0.3025], ["S", "2i", 0.2683, 0.1525, 0.0448], ["S", "2i", 0.3462, 0.7323, 0.4548]], "relaxed_in": "r²SCAN+rVV10", "starting_structure": "an ordered model of a disordered alloy, made by putting other elements into a structure from the Materials Project or the Crystallography Open Database and relaxing it with the learned potential PET-OMat", "slab": {"atoms": 240, "thickness_A": 16.0, "surface_cell": {"a": 15.88, "b": 27.29, "gamma": 106.9}}}, "values": {"surface_energy_J_per_m2": 0.27, "ionisation_energy_eV": 5.35, "electron_affinity_eV": 4.19, "gap_at_face_eV": 0.91, "filled_surface_states_above_valence_top_eV": 0.12, "empty_surface_states_below_conduction_bottom_eV": 0.14, "tensile_surface_stress_averaged_over_directions_N_per_m": 0.1, "outer_atoms_move_out_from_slab_middle_A": {"Se": -0.09, "S": -0.22}}, "ground_state": {"method": "r²SCAN+rVV10", "program": "dft", "energy_above_hull_meV_per_atom": 2, "magnetic_order": "none"}, "notes_on_the_results": {"notes": ["HSE06 wasn't run on this slab, and so gives no band edges, but it gives the crystal a gap of 1.47 eV.", "The cut breaks 2.9 Sb–Se (2.95 to 3.01 Å) and 1.0 Sb–S (2.86 to 2.89 Å) bonds per nm², besides 1.9 Sb–Se (3.22 to 3.32 Å) contacts, for the two new faces together."]}, "run_times": {"this_property": ["The learned potential PET-OMat, first guess at the structure, which DFT may not use (80 atoms): 12 s on 4 vCPUs (AMD EPYC).", "The learned potential PET-OMat, screening and relaxations of candidate slabs, 6 runs: from 10 s (at most 128 atoms) to 11 min (at most 181 atoms, 8 faces) on 16 vCPUs (AMD EPYC), summing to 24 min.", "r²SCAN+rVV10 single point, 11 runs: from 22 s (80 atoms, 1 k-point, cell with vacuum) to 14 min (240 atoms, 4 k-points, cell with vacuum) on 16 vCPUs, summing to 52 min.", "r²SCAN+rVV10 relaxation in a fixed cell, 5 runs (cell with vacuum): from 2.1 min (80 atoms, 4 k-points, 6 steps) to 8.0 min (240 atoms, 2 k-points, 8 steps) on 16 vCPUs (AMD EPYC), summing to 27 min.", "r²SCAN+rVV10 relaxation in a fixed cell (240 atoms, 2 k-points, cell with vacuum, 8 steps): 6.8 min on 32 vCPUs (Intel Xeon).", "r²SCAN+rVV10 single point with band energies, 4 runs: from 33 s (80 atoms, 4 k-points, bands at 1 k-point) to 25 min (240 atoms, 4 k-points, bands at 14 k-points, cell with vacuum) on 16 vCPUs (AMD EPYC), summing to 39 min.", "r²SCAN+rVV10 single point with band energies (240 atoms, 4 k-points, bands at 10 k-points, cell with vacuum): 17 min on 32 vCPUs (Intel Xeon).", "HSE06 single point with band energies (80 atoms, 4 k-points, bands at 3 k-points): 5.3 min on 32 vCPUs (AMD EPYC).", "HSE06 single point (80 atoms, 1 k-point, cell with vacuum): 7.0 min on 16 vCPUs (AMD EPYC).", "Together these used 55 vCPU-hours.", "These runs were for 3 cuts of its faces together."]}}